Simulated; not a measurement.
{"material": "amorphous SiO₂/largely crystalline HfO₂ with an oxide layer of 50% Ta and 50% W, at 3.6×10¹⁴ cations/cm²", "family": "thinner and thicker dipole layers between amorphous silica and largely crystalline hafnia", "design": {"dopant": "W", "codopant": "Ta", "share": 50, "cations": 4}, "added_cations_1e14_per_cm2": {"Ta": 1.81, "W": 1.81}, "method": "Learned potentials made this structure. NEP89 quenched the two films, and PET-MAD relaxed them, and then, with every mass set to 25 u, melted the middle of the stack at 5000 K, held it at 3200 K for 4.5 ps, cooled it to 1400 K in 9 ps and then to 100 K, and relaxed it. r²SCAN at 500 eV (PAW, Γ point, dipole correction) then relaxed it for up to 12 steps, towards 0.12 eV/Å. Atoms tagged 0 stayed where the potentials put them, and those tagged 2 moved as one body. The undoped stacks' and crystalline oxides' values were calculated beforehand in the DFT code, with the same PAW files. A threshold shift is the vacuum step of a blank, which is the same stack with a layer of HfO₂, less this stack's. The blank's layer has as many cations as this one. What HSE06 adds to the blank is taken from a blank with eight. No cell was tested for whether bonds still join the silica to the hafnia.", "check_against_measurements": "At this dose the method failed its check. With La, Al and Y, mean shifts from the blank were 0.165 V off, where predicting no shift gives 0.166, though the three came out in the measured order. From the stack with no layer, which wasn't the check's zero, they were 0.05 V off. The measured values were interpolated or scaled from other doses, and the other elements and quantities are unchecked at this one. Measured with Ta alone, in other stacks: about +0.1 V from a cap of unknown dose (Sato et al., VLSI Symposium 2008). No measured shift was compared for W.", "limits": "There is no silicon channel, gate metal or fixed charge, and the layer was put at the interface by hand. The potentials have no explicit long-range electrostatics. PET-MAD's energies favour large dipoles more than r²SCAN's do, so it probably exaggerates differences between layers. The slab's free faces can set its gap. The melt's height is fixed by an assumed volume for each oxide, which the added thickness mostly repeats.", "note": "This is one small glass. Its step scatters from glass to glass by 0.6 to 1.2 V, depending on the layer, so only the mean of many is a prediction. A state's shares are as the DFT code divides it among the atoms, and another division would give other shares.", "zero_of_the_shifts": "The blank only adds HfO₂ to HfO₂, which should shift nothing, yet its vacuum step lies 0.21 ± 0.05 V from that of the stack with no layer, for an unknown cause. So the zero of these shifts is unsure by about that much, and those from the blank were mostly more negative than the measured ones. This layer's mean shift is negative from the blank and positive from the stack with no layer, so the calculation doesn't show which way it moves a threshold.", "threshold_shift_of_all_cells_V": {"mean": -0.165, "standard_error": 0.078, "cells": 126, "mean_from_the_stack_with_no_layer": 0.047}, "r2SCAN": {"vacuum_step_hafnia_less_silica_eV": -1.799, "slab_gap_eV": 3.792, "highest_filled_state_shares": {"Si": 0.0, "O": 0.95, "Hf": 0.05, "Ta": 0.0, "W": 0.0}, "lowest_empty_state_shares": {"Si": 0.01, "O": 0.37, "Hf": 0.03, "Ta": 0.32, "W": 0.27}, "threshold_shift_V": 0.086, "largest_force_left_eV_per_angstrom": 0.108, "dopants": {"Ta": {"effective_coordination_number": 5.46, "oxygen_bond_angstrom": 1.966, "share_of_its_oxygens_on_Si": 0.55, "share_of_its_oxygens_on_Hf": 0.55}, "W": {"effective_coordination_number": 4.3, "oxygen_bond_angstrom": 1.817, "share_of_its_oxygens_on_Si": 0.2, "share_of_its_oxygens_on_Hf": 0.5}}, "Si_O_Si_bridges": 41, "oxygens_on_one_Si": 14, "O_O_bonds": 0}, "structure_from_the_learned_potentials": {"cell_angstrom": [10.5, 10.5, 29.0], "elements": "Si O Si O O O O Si Si Si O Si Si O O O O O Si O O O Si Si O O Si O O Si Si O Si O O O O O Si O O Si O O O O O Si Si O O O O Si Si O O O O O O Si Si O O O O Si O Si O O O Hf Hf O Hf Hf O Hf Hf O O O O O O O O O Hf Hf Hf O O O O O O O Hf Hf Hf Hf O O O O Hf O O O Hf O O Hf O O O O O Hf O O O O O Hf O O O O Hf O Hf Hf Hf Hf O O O O O Hf O O O O O O O Ta Ta O O O O W W", "tags": "111110010000110110011101010101100001001110000101001011000001110010111011222111211211211111222111121211121212111112122212112122121112111112111221111111111111111", "positions_angstrom": [[6.45, 6.904, 9.888], [4.431, 9.521, 14.72], [1.112, 3.742, 10.839], [3.489, 8.736, 12.145], [7.372, 0.336, 10.173], [4.228, 0.771, 6.221], [3.615, 0.023, 8.575], [0.653, 6.427, 10.288], [8.544, 1.323, 6.337], [1.654, 8.799, 6.841], [7.317, 7.693, 6.318], [6.32, 3.353, 6.373], [8.989, 6.607, 14.855], [7.092, 3.725, 10.053], [10.498, 6.438, 8.762], [5.806, 4.831, 17.201], [2.318, 6.32, 10.408], [3.289, 8.769, 6.672], [4.272, 9.977, 7.19], [6.602, 8.449, 10.271], [0.462, 0.314, 12.523], [7.073, 6.076, 11.121], [1.027, 1.058, 6.052], [5.712, 3.085, 9.477], [3.034, 5.487, 8.238], [5.353, 1.969, 10.671], [7.544, 6.204, 6.96], [10.426, 7.628, 11.118], [8.376, 9.32, 8.201], [5.479, 1.499, 12.259], [6.992, 4.511, 11.475], [3.107, 3.1, 7.347], [0.102, 6.146, 7.182], [7.594, 2.522, 5.788], [7.888, 10.376, 5.921], [0.18, 2.504, 11.263], [9.104, 5.886, 6.653], [1.35, 9.315, 8.383], [4.694, 4.215, 16.242], [9.88, 0.219, 10.028], [0.205, 5.062, 11.06], [2.081, 4.222, 7.882], [1.308, 1.248, 7.658], [0.946, 4.78, 6.875], [2.177, 1.953, 5.274], [0.966, 4.479, 16.614], [8.712, 1.345, 7.981], [7.031, 9.65, 11.251], [7.343, 9.203, 6.921], [6.665, 4.953, 6.38], [8.031, 4.033, 12.568], [1.139, 9.95, 5.794], [5.885, 10.398, 12.143], [3.686, 5.673, 9.66], [8.544, 0.18, 9.105], [5.803, 9.532, 7.313], [6.145, 2.661, 7.851], [0.892, 7.412, 6.532], [7.179, 6.339, 8.539], [8.834, 6.933, 13.264], [1.45, 3.655, 9.26], [0.418, 0.916, 11.051], [2.012, 0.276, 8.769], [4.918, 3.121, 5.536], [2.518, 3.782, 11.697], [10.025, 1.533, 5.692], [1.841, 0.745, 10.286], [9.546, 8.098, 12.413], [4.52, 4.212, 9.672], [3.613, 2.255, 6.047], [4.837, 6.766, 9.796], [8.404, 9.199, 12.023], [1.975, 9.546, 21.877], [8.981, 7.875, 23.008], [0.242, 5.438, 21.399], [8.859, 2.363, 18.625], [8.94, 2.338, 20.778], [7.486, 3.583, 14.418], [8.99, 4.448, 21.905], [8.768, 1.434, 16.687], [5.408, 7.192, 19.05], [7.231, 6.63, 23.135], [5.505, 4.157, 12.139], [5.44, 7.992, 17.071], [5.479, 1.482, 22.582], [10.322, 0.635, 20.488], [8.736, 10.212, 17.809], [8.986, 4.82, 18.027], [3.183, 7.312, 14.988], [5.588, 2.381, 18.832], [3.722, 0.147, 22.414], [7.223, 0.146, 22.426], [5.478, 7.883, 23.001], [3.748, 1.095, 20.48], [3.738, 6.128, 19.481], [9.282, 2.702, 14.715], [1.558, 1.405, 14.535], [3.733, 9.069, 23.718], [0.115, 6.352, 15.063], [8.981, 1.478, 22.598], [9.051, 9.476, 19.673], [0.676, 3.049, 15.12], [3.83, 1.671, 18.285], [3.741, 5.441, 21.398], [6.474, 1.821, 13.643], [1.98, 1.482, 22.58], [0.799, 5.56, 19.372], [1.97, 6.976, 21.201], [5.09, 0.873, 15.157], [7.269, 3.471, 20.398], [0.192, 8.519, 19.333], [3.991, 0.192, 16.957], [2.085, 2.618, 20.842], [5.492, 4.455, 21.895], [8.115, 5.298, 15.142], [0.22, 0.144, 22.425], [5.472, 6.975, 21.195], [3.731, 6.628, 23.138], [1.852, 7.254, 17.12], [0.227, 9.064, 23.726], [0.143, 2.177, 16.861], [3.468, 8.726, 16.609], [7.22, 9.068, 23.726], [3.473, 8.544, 18.664], [1.99, 4.452, 21.896], [0.232, 6.624, 23.144], [7.494, 0.748, 20.55], [7.246, 5.439, 21.397], [3.776, 3.584, 20.445], [7.316, 2.802, 16.439], [5.169, 4.194, 14.673], [5.48, 9.548, 21.866], [7.251, 3.943, 18.256], [1.744, 9.505, 15.561], [0.108, 3.774, 18.313], [7.291, 8.913, 16.937], [5.469, 2.605, 20.88], [1.977, 7.878, 23.006], [2.066, 2.468, 18.763], [6.733, 5.712, 19.404], [0.204, 3.336, 20.418], [8.984, 6.972, 21.2], [8.975, 9.542, 21.88], [1.828, 7.368, 19.172], [9.669, 0.099, 15.241], [0.122, 8.646, 13.535], [4.148, 1.906, 13.165], [6.763, 0.169, 16.031], [3.84, 6.043, 12.898], [2.199, 4.37, 14.328], [7.26, 8.474, 18.973], [1.881, 5.962, 15.704], [3.817, 4.179, 13.048], [5.963, 7.828, 13.161], [8.439, 7.803, 15.832], [4.318, 2.588, 16.426], [3.423, 5.127, 16.538], [4.261, 7.894, 13.41], [0.646, 10.247, 14.361]]}, "structure_after_r2SCAN": {"cell_angstrom": [10.5, 10.5, 29.0], "elements": "Si O Si O O O O Si Si Si O Si Si O O O O O Si O O O Si Si O O Si O O Si Si O Si O O O O O Si O O Si O O O O O Si Si O O O O Si Si O O O O O O Si Si O O O O Si O Si O O O Hf Hf O Hf Hf O Hf Hf O O O O O O O O O Hf Hf Hf O O O O O O O Hf Hf Hf Hf O O O O Hf O O O Hf O O Hf O O O O O Hf O O O O O Hf O O O O Hf O Hf Hf Hf Hf O O O O O Hf O O O O O O O Ta Ta O O O O W W", "tags": "111110010000110110011101010101100001001110000101001011000001110010111011222111211211211111222111121211121212111112122212112122121112111112111221111111111111111", "positions_angstrom": [[6.416, 6.877, 9.864], [4.295, 9.358, 14.547], [1.079, 3.691, 10.796], [3.331, 8.6, 11.993], [7.374, 0.337, 10.176], [4.228, 0.771, 6.221], [3.615, 0.023, 8.575], [0.638, 6.406, 10.28], [8.544, 1.323, 6.337], [1.654, 8.799, 6.841], [7.317, 7.693, 6.318], [6.32, 3.353, 6.373], [8.809, 6.431, 14.676], [7.098, 3.643, 10.026], [10.498, 6.438, 8.762], [5.535, 4.675, 17.182], [2.299, 6.316, 10.402], [3.289, 8.769, 6.672], [4.272, 9.977, 7.19], [6.659, 8.412, 10.204], [0.426, 0.14, 12.435], [6.953, 5.996, 11.096], [1.027, 1.058, 6.052], [5.691, 3.078, 9.452], [3.034, 5.487, 8.238], [5.274, 1.934, 10.589], [7.544, 6.204, 6.96], [10.368, 7.599, 11.07], [8.376, 9.32, 8.201], [5.385, 1.387, 12.146], [7.036, 4.433, 11.44], [3.107, 3.1, 7.347], [0.102, 6.146, 7.182], [7.594, 2.522, 5.788], [7.888, 10.376, 5.921], [0.173, 2.455, 11.295], [9.104, 5.886, 6.653], [1.35, 9.315, 8.383], [4.457, 4.039, 16.179], [9.89, 0.201, 9.995], [0.215, 5.031, 11.056], [2.081, 4.222, 7.882], [1.308, 1.248, 7.658], [0.946, 4.78, 6.875], [2.177, 1.953, 5.274], [0.804, 4.293, 16.416], [8.712, 1.345, 7.981], [7.004, 9.613, 11.202], [7.343, 9.203, 6.921], [6.665, 4.953, 6.38], [8.159, 3.979, 12.464], [1.139, 9.95, 5.794], [5.756, 10.29, 12.0], [3.675, 5.704, 9.661], [8.544, 0.18, 9.105], [5.803, 9.532, 7.313], [6.145, 2.661, 7.851], [0.892, 7.412, 6.532], [7.179, 6.339, 8.539], [8.697, 6.839, 13.106], [1.399, 3.626, 9.219], [0.418, 0.873, 11.029], [2.012, 0.276, 8.769], [4.918, 3.121, 5.536], [2.522, 3.68, 11.58], [10.025, 1.533, 5.692], [1.851, 0.758, 10.281], [9.465, 8.032, 12.35], [4.558, 4.266, 9.734], [3.613, 2.255, 6.047], [4.8, 6.828, 9.736], [8.355, 9.186, 12.022], [1.793, 9.253, 21.648], [8.799, 7.582, 22.778], [0.06, 5.145, 21.17], [8.652, 2.101, 18.411], [8.758, 2.055, 20.55], [7.274, 3.47, 14.188], [8.808, 4.156, 21.676], [8.545, 1.241, 16.474], [5.248, 6.822, 18.755], [7.05, 6.337, 22.906], [5.652, 3.969, 12.27], [5.303, 7.739, 16.826], [5.297, 1.19, 22.352], [10.147, 0.361, 20.264], [8.564, 9.99, 17.61], [8.816, 4.553, 17.794], [3.052, 7.116, 14.792], [5.418, 2.107, 18.631], [3.54, -0.146, 22.185], [7.041, -0.146, 22.197], [5.296, 7.59, 22.772], [3.56, 0.798, 20.252], [3.567, 5.817, 19.254], [9.058, 2.549, 14.544], [1.412, 1.307, 14.423], [3.551, 8.776, 23.488], [-0.08, 6.072, 14.847], [8.8, 1.186, 22.368], [8.874, 9.184, 19.442], [0.446, 2.924, 14.911], [3.645, 1.411, 18.121], [3.56, 5.149, 21.168], [6.389, 1.65, 13.509], [1.798, 1.19, 22.35], [0.632, 5.295, 19.147], [1.788, 6.683, 20.972], [4.936, 0.719, 15.015], [7.086, 3.188, 20.192], [0.036, 8.245, 19.139], [3.898, -0.046, 16.798], [1.887, 2.332, 20.623], [5.31, 4.162, 21.665], [7.84, 5.193, 14.969], [0.038, -0.148, 22.195], [5.29, 6.682, 20.966], [3.549, 6.335, 22.909], [1.657, 7.099, 16.894], [0.045, 8.772, 23.497], [-0.074, 2.012, 16.627], [3.342, 8.494, 16.439], [7.039, 8.775, 23.497], [3.348, 8.242, 18.475], [1.809, 4.16, 21.667], [0.05, 6.331, 22.915], [7.298, 0.468, 20.329], [7.064, 5.146, 21.168], [3.59, 3.28, 20.224], [7.093, 2.644, 16.225], [4.975, 4.058, 14.633], [5.298, 9.255, 21.636], [7.082, 3.693, 18.065], [1.658, 9.397, 15.484], [-0.054, 3.53, 18.094], [7.136, 8.708, 16.741], [5.295, 2.316, 20.666], [1.795, 7.585, 22.777], [1.864, 2.205, 18.558], [6.657, 5.457, 19.212], [0.016, 3.068, 20.199], [8.802, 6.679, 20.97], [8.793, 9.249, 21.651], [1.664, 7.09, 18.948], [9.542, -0.054, 15.094], [0.049, 8.489, 13.502], [4.059, 1.762, 13.078], [6.622, -0.014, 15.843], [3.852, 5.902, 12.718], [2.116, 4.252, 14.143], [7.109, 8.187, 18.739], [1.71, 5.782, 15.494], [3.778, 4.064, 12.952], [5.843, 7.77, 12.952], [8.34, 7.646, 15.661], [4.106, 2.407, 16.304], [3.196, 4.97, 16.444], [4.151, 7.792, 13.247], [0.557, 10.115, 14.276]]}, "run_times": ["melt and quench of 2 cells with the learned potential PET-MAD, 64 runs (159 atoms): 2,509 to 5,052 s each on 4 vCPUs (AMD EPYC, Intel Xeon).", "r²SCAN relaxation, 128 runs (159 atoms): 104 to 680 s each on 16 vCPUs (AMD EPYC, Intel Xeon).", "HSE06 single point, 4 runs (159 atoms): 399 to 726 s each on 16 vCPUs (AMD EPYC)."]}